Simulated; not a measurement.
{"material": "amorphous La₈₅Ta₉Hf₆ oxide", "family": "amorphous high-κ oxides", "design": {"base": "La", "second": "Hf", "second_percent": 6, "third": "Ta", "third_percent": 9, "fourth": null, "fourth_percent": 0, "nitrogen": 0}, "nominal_atomic_percent": {"Hf": 2.29, "La": 32.44, "O": 61.83, "Ta": 3.44}, "method": "One cell of this glass, which learned potentials quenched from the melt and DFT then relaxed. One cell's values scatter about the glass's. Springs kept the hot anions from pairing. So fast a quench leaves more disorder than a real glass has, and the composition may really crystallise or unmix. VASP then calculated the cells in r²SCAN+rVV10 at one k-point, without spin. A cell counts as relaxed if no force is over 0.15 eV/Å. A learned potential proposes how the ions follow a strain or a field, and directions in which it slides are pinned. That can leave one cell's modulus a fifth too high. The moduli are Voigt's averages, an upper bound. Neighbours are counted within 1.32 times the cation's usual distance to its three nearest anions, and their means are over the cations. The mean bond length averages each kind of bond's median. The formation energy is from the elements' crystals and molecules, whose runs had their own cutoff and k-meshes, with no correction. The electrons' responses are plain r²SCAN's. The spectrum is of independent electrons on a finer mesh, with the empty bands raised by HSE06's shift. Tauc's line is fitted where α is 30,000 to 200,000 per cm, and no gap is given where it ends well below the cells' lowest transitions. The index is at 633 nm, from ε∞ in a finite field, with that spectrum's dispersion.", "check_against_measurements": {"summary": "Against measurements on dense films and bulk glasses of oxides and oxynitrides, this method's mean error, and its root-mean-square error in a change, were: density 1% low and 5% (45 cases); Young's modulus 18% low and 21% (29 cases); index 1% high and 3% (34 cases); dielectric constant κ 3% low and 37% (76 cases); Tauc gap 13% low and 23% (31 cases, and 1 with no value). Over amorphous materials of all sorts, they were 1% high and 2% for 50 bond lengths, and 1% high and 13% for 53 coordination numbers. No formation energy or thermal conductivity was compared.", "properties": {"density": {"bar": "met", "least_change_taken_as_resolved": "12%"}, "Young's modulus": {"bar": "missed, with an error in a change of 21% (23% among films), against a bar of 11% and 64% for predicting no change", "least_change_taken_as_resolved": "26%"}, "refractive index": {"bar": "missed, with an error in a change of 4.1% among films, against a bar of 3.5% and 19% for predicting no change", "least_change_taken_as_resolved": "7%"}, "dielectric constant κ": {"bar": "missed, with an error in a change of 37% (45% among films), against a bar of 15% and 90% for predicting no change", "least_change_taken_as_resolved": "57%"}, "Tauc gap": {"bar": "missed, with an error in a change of 23%, against a bar of 9% and 39% for predicting no change", "least_change_taken_as_resolved": "26%"}, "mean bond length": {"bar": "missed, with an error in a change of 2.7% among films, against a bar of 2% and 22% for predicting no change", "least_change_taken_as_resolved": "4%"}, "mean coordination number": {"bar": "missed, with an error in a change of 13% (15% among films), against a bar of 10% and 69% for predicting no change", "least_change_taken_as_resolved": "17%"}}}, "known_limit": "In the comparison with measurements, five of nine films with much La or Zr had a calculated κ of 1.6 to 1.8 times the measured one, though two of LaLuO₃ had a third too little. So a rise in κ that comes from adding either may not be real.", "atoms_in_the_cell": {"Hf": 3, "La": 33, "O": 63, "Ta": 3}, "density_g_per_cm3": 6.426, "youngs_modulus_gpa": 69.977, "mean_coordination": 6.308, "mean_bond_length_angstrom": 2.393, "formation_energy_ev_per_atom": -3.642, "static_dielectric_constant": 22.832, "refractive_index": 2.049, "tauc_gap_ev": 5.097, "bulk_modulus_gpa": 82.221, "shear_modulus_gpa": 25.762, "electronic_dielectric_constant": 4.066, "hse06_gap_between_levels_at_gamma_ev": 4.696, "failures": [], "structure_from_the_learned_potential": {"cubic_cell_side_angstrom": 12.022, "positions_angstrom": {"Hf": [[7.264, 6.792, 2.172], [4.642, 0.815, 7.578], [11.246, 6.693, 2.461]], "La": [[6.74, 3.734, 4.76], [10.023, 9.734, 1.659], [11.154, 3.35, 9.908], [11.617, 10.419, 7.119], [8.608, 0.305, 5.974], [3.345, 9.188, 9.734], [7.242, 3.352, 8.245], [4.732, 0.655, 11.693], [3.417, 3.622, 9.925], [5.829, 6.109, 10.353], [6.611, 9.907, 7.981], [10.11, 3.58, 2.111], [9.256, 6.333, 11.634], [1.315, 1.77, 0.864], [10.227, 3.813, 5.741], [0.669, 7.475, 5.138], [6.585, 9.786, 0.162], [8.957, 11.786, 10.071], [6.059, 9.821, 3.724], [9.507, 6.522, 8.027], [12.0, 0.142, 3.774], [3.428, 4.063, 6.352], [1.416, 4.28, 3.534], [11.759, 8.903, 10.699], [1.736, 6.07, 0.194], [7.728, 2.907, 11.689], [4.169, 0.967, 3.61], [5.966, 6.683, 6.992], [2.294, 10.217, 1.507], [1.605, 0.357, 9.693], [4.098, 6.685, 3.65], [4.881, 4.195, 1.158], [9.088, 8.769, 5.269]], "O": [[0.982, 10.245, 9.136], [2.574, 1.883, 7.445], [10.407, 10.856, 5.025], [6.946, 5.507, 0.392], [0.102, 4.967, 1.573], [6.865, 0.939, 3.881], [3.851, 5.464, 11.368], [7.476, 10.042, 10.069], [3.969, 1.117, 9.511], [3.554, 3.106, 4.119], [2.202, 0.36, 2.623], [10.99, 8.197, 6.697], [5.286, 2.568, 6.795], [9.29, 5.973, 2.065], [7.365, 10.372, 5.575], [8.12, 8.12, 0.788], [10.625, 7.122, 9.914], [3.945, 10.692, 7.831], [5.78, 3.391, 10.614], [11.427, 5.512, 4.255], [8.79, 3.733, 3.918], [1.188, 7.331, 2.827], [5.342, 11.494, 1.928], [8.286, 2.491, 6.4], [1.247, 0.034, 5.847], [10.218, 10.404, 11.479], [5.56, 8.078, 2.005], [0.091, 1.496, 11.016], [6.518, 0.296, 7.953], [8.773, 1.597, 1.645], [5.951, 2.078, 1.541], [3.339, 2.585, 0.126], [3.075, 5.311, 2.096], [6.009, 5.352, 2.929], [8.748, 2.183, 9.783], [11.107, 7.712, 0.687], [2.311, 11.854, 11.872], [11.972, 1.429, 8.269], [0.95, 3.446, 5.897], [1.829, 9.299, 6.259], [5.226, 8.033, 9.029], [2.358, 5.895, 5.111], [3.483, 10.073, 3.976], [10.487, 4.422, 7.936], [10.642, 8.273, 3.543], [9.511, 11.108, 7.87], [7.885, 10.789, 2.248], [4.79, 8.788, 5.909], [4.516, 10.257, 11.263], [7.426, 7.838, 3.908], [7.917, 5.544, 9.546], [7.67, 5.108, 6.588], [7.874, 8.048, 7.24], [11.064, 1.558, 5.662], [9.799, 4.037, 11.786], [11.998, 2.318, 2.831], [4.766, 5.032, 8.383], [7.143, 0.269, 11.933], [5.036, 5.428, 5.382], [1.935, 8.39, 11.506], [4.266, 11.951, 5.7], [1.266, 4.388, 10.497], [0.131, 10.674, 1.949]], "Ta": [[7.22, 0.604, 2.042], [0.78, 1.71, 6.63], [3.471, 10.119, 5.911]]}}, "structure_relaxed_by_dft": {"cubic_cell_side_angstrom": 11.99, "positions_angstrom": {"Hf": [[7.236, 6.769, 2.172], [4.625, 0.813, 7.546], [11.224, 6.663, 2.455]], "La": [[6.693, 3.707, 4.736], [9.994, 9.717, 1.714], [11.084, 3.299, 9.87], [11.594, 10.394, 7.074], [8.591, 0.313, 5.915], [3.337, 9.184, 9.734], [7.223, 3.349, 8.211], [4.696, 0.661, 11.686], [3.422, 3.591, 9.893], [5.812, 6.112, 10.318], [6.602, 9.904, 7.944], [10.085, 3.569, 2.13], [9.241, 6.315, 11.608], [1.251, 1.773, 0.78], [10.207, 3.792, 5.722], [0.672, 7.465, 5.109], [6.597, 9.782, 0.162], [8.956, 11.777, 10.028], [6.015, 9.79, 3.732], [9.526, 6.521, 8.012], [0.043, 0.121, 3.727], [3.419, 4.077, 6.335], [1.415, 4.252, 3.516], [11.71, 8.933, 10.726], [1.716, 6.035, 0.186], [7.714, 2.896, 11.673], [4.165, 0.986, 3.601], [5.973, 6.685, 6.944], [2.379, 10.182, 1.466], [1.591, 0.372, 9.618], [4.048, 6.692, 3.616], [4.866, 4.186, 1.156], [9.064, 8.752, 5.259]], "O": [[0.927, 10.235, 9.105], [2.574, 1.874, 7.448], [10.39, 10.816, 4.948], [6.927, 5.492, 0.4], [0.096, 4.945, 1.552], [6.856, 0.97, 3.908], [3.822, 5.476, 11.303], [7.422, 10.076, 10.037], [3.987, 1.115, 9.497], [3.583, 3.119, 4.108], [2.226, 0.401, 2.56], [10.956, 8.146, 6.673], [5.264, 2.575, 6.772], [9.262, 5.97, 2.081], [7.34, 10.348, 5.558], [8.081, 8.09, 0.773], [10.638, 7.11, 9.902], [3.885, 10.701, 7.817], [5.753, 3.376, 10.615], [11.39, 5.46, 4.224], [8.747, 3.745, 3.917], [1.216, 7.289, 2.802], [5.337, 11.48, 1.944], [8.266, 2.485, 6.384], [1.297, 0.006, 5.801], [10.117, 10.377, 11.496], [5.54, 8.058, 2.021], [11.964, 1.392, 10.95], [6.505, 0.317, 7.926], [8.77, 1.591, 1.67], [5.932, 2.097, 1.584], [3.324, 2.569, 0.157], [3.048, 5.293, 2.065], [5.979, 5.342, 2.925], [8.719, 2.187, 9.756], [11.074, 7.695, 0.701], [2.306, 11.833, 11.772], [11.918, 1.411, 8.214], [0.973, 3.43, 5.856], [1.801, 9.254, 6.273], [5.209, 8.04, 9.012], [2.337, 5.879, 5.109], [3.429, 10.008, 3.945], [10.464, 4.405, 7.904], [10.652, 8.225, 3.561], [9.488, 11.063, 7.836], [7.869, 10.758, 2.293], [4.785, 8.785, 5.902], [4.454, 10.173, 11.362], [7.417, 7.815, 3.908], [7.919, 5.543, 9.545], [7.675, 5.108, 6.565], [7.884, 8.034, 7.238], [11.05, 1.524, 5.617], [9.781, 4.012, 11.772], [11.973, 2.3, 2.802], [4.782, 5.024, 8.36], [7.136, 0.3, 11.932], [5.012, 5.442, 5.358], [1.922, 8.393, 11.501], [4.293, 11.903, 5.667], [1.254, 4.215, 10.542], [0.164, 10.609, 1.916]], "Ta": [[7.203, 0.607, 2.06], [0.787, 1.691, 6.58], [3.435, 10.104, 5.894]]}}, "run_times": ["melt and quench on the learned potential PET-MAD-S 1.6 (with VASP's single points, to correct its pressure), 6 runs (99 to 102 atoms): 8,714 to 13,717 s each on 4 vCPUs (AMD EPYC).", "r²SCAN+rVV10 relaxation in VASP, 6 runs (99 to 102 atoms): 1,075 to 5,423 s each on 16 vCPUs (AMD EPYC, Intel Xeon).", "r²SCAN response to a field in VASP, 4 runs (99 to 102 atoms): 2,634 to 5,373 s each on 16 vCPUs (AMD EPYC, Intel Xeon).", "r²SCAN+rVV10 force constants in VASP, 4 runs (99 to 102 atoms): 1,375 to 2,085 s each on 16 vCPUs (AMD EPYC, Intel Xeon).", "r²SCAN+rVV10 elastic constants in VASP, 6 runs (99 to 102 atoms): 2,200 to 9,377 s each on 16 vCPUs (AMD EPYC, Intel Xeon).", "HSE06 levels in VASP, 4 runs (99 to 102 atoms): 297 to 627 s each on 16 vCPUs (AMD EPYC, Intel Xeon).", "r²SCAN optical spectrum in VASP, 4 runs (99 to 102 atoms): 966 to 1,957 s each on 16 vCPUs (AMD EPYC, Intel Xeon)."]}